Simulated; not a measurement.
{"formula": "CaMg2F6", "space_group": "C2/m", "property": "elastic stiffness", "method": {"name": "r²SCAN, from the stresses under strains of about 1% with the atoms relaxed, at 0 K", "program": "dft", "known_error": "In our tests of r²SCAN on semiconductors and insulators without moments, the bulk modulus was typically 6% from the measured one (167 crystals), and the shear modulus 4%, mostly too high (57)."}, "notes": ["The constants are the independent ones, in Voigt's notation, with x along a and y in the plane of a and b.", "The first three moduli are a polycrystal's, as Hill's means of Reuss's and Voigt's bounds, and they give the sound speeds and the Debye temperature. The hydrostatic bulk modulus is a single crystal's, in the limit of zero pressure. The minimum conductivity is Cahill's estimate of what vibrations alone would carry in the same solid fully disordered, at high temperature, and isn't the crystal's.", "An elastically stable crystal can still have unstable vibrations.", "The remaining notes are on the crystal's structure and ground state.", "The gap of a halide in r²SCAN is typically 25 to 35% too narrow, by our tests."], "structure": {"cell": {"a": 9.929, "b": 3.816, "c": 7.023, "beta": 118.04}, "sites": [["Ca", "2a", 0, 0, 0], ["Mg", "4i", 0.1732, 0, 0.5976], ["F", "4i", 0.0158, 0, 0.69], ["F", "4i", 0.2926, 0, 0.4208], ["F", "4i", 0.3482, 0, 0.8833]], "relaxed_in": "r²SCAN", "starting_structure": "a calculated one from the Alexandria database"}, "values": {"bulk_modulus_GPa": 72.1, "shear_modulus_GPa": 34.7, "young_modulus_GPa": 89.7, "poisson_ratio": 0.29, "elastically_stable": true, "elastic_constants_GPa": {"C11": 105, "C12": 43.2, "C13": 54.5, "C22": 172, "C23": 32.5, "C33": 117, "C44": 37.9, "C55": 47.6, "C66": 19.9, "C15": 7.8, "C25": 7.7, "C35": -11.3, "C46": 8.3}, "density_g_per_cm3": 2.87, "hydrostatic_bulk_modulus_GPa": 71.4, "bulk_modulus_bounds_GPa": [71.4, 72.7], "shear_modulus_bounds_GPa": [30.7, 38.7], "universal_anisotropy_index": 1.3, "bulk_over_shear_modulus": 2.08, "young_moduli_along_x_y_z_GPa": [72.1, 152, 82.6], "linear_compressibilities_along_x_y_z_per_TPa": [5.51, 3.5, 5.0], "longitudinal_sound_speed_km_per_s": 6.42, "transverse_sound_speed_km_per_s": 3.48, "mean_sound_speed_km_per_s": 3.88, "debye_temperature_K": 491, "minimum_lattice_thermal_conductivity_W_per_m_K": 1.3}, "ground_state": {"method": "r²SCAN", "program": "dft", "energy_above_hull_meV_per_atom": 41, "magnetic_order": "none"}, "run_times": {"this_property": ["r²SCAN relaxation in a fixed cell for the elastic constants, 9 runs (9 atoms, 180 k-points): from 5 s (1 step) to 34 s (4 steps) on 4 vCPUs, summing to 3.0 min."]}}